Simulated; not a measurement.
{"material": "Mg on BP(001)", "family": "semiconductors under one contact", "design": {"semiconductor": "BP", "face": "(001)", "contact": "Mg"}, "name": "Mg on BP(001)", "semiconductor": "BP", "semiconductor_face": "(001)", "contact": "Mg", "contact_structure": "hcp", "contact_space_group": "P6_3/mmc", "spin": "none, so any magnetic order is left out", "terminating_element": null, "segregated_element": null, "method": "Periodic cells of alternating semiconductor and contact, each with two interfaces and its own orientation of the contact, which takes the strain. The learned potential PET-MAD chose each cell's endings and arrangement. Our DFT code then relaxed all but the semiconductor's middle in r²SCAN (PAW, 480 eV). A barrier joins r²SCAN's Fermi level to the bulk's HSE06 band edges through the electrostatic potential in that middle, with spin–orbit coupling in the valence edge. It and the interface energy are means of the cell's two interfaces. The interface energy is against the bulk semiconductor and the strained contact, whose strain energy is the learned potential's, at the chemical potentials given, and against the pure element for any added atoms. A relaxation has settled once its forces are under 0.12 eV/Å and the next step promises under 0.03 eV, or once they are under 0.35 eV/Å and two steps have gained under 0.03 eV.", "check_against_measurements": {"summary": "The calculated electron barriers were compared with 84 published values, for cleanly laid metals and a few silicides on 16 semiconductors, and their difference between two semiconductors under one contact was 0.42 eV off (root mean square), or 0.38 eV without two partly finished cases. Diamond, SiC, GaN and ZnO were then set aside, as their barriers had been 0.6 to 1.2 eV off in separate checks of changing the contact, and on the other eleven it was 0.30 eV off, against 0.58 eV for predicting none, with barriers that were 0.16 eV too low on average, and nearly 0.4 eV on ZnS, ZnTe and CdTe. The difference between two contacts on one III–V crystal was worse than predicting none, and so was that between two nitrides or other such compounds on Si or Ge. On Ge, counting a later comparison, six of the seven contacts that were calculated under 0.35 eV measure 0.49 to 0.60. The ordered alloys, InAs, GaSb, AlSb, AlP, BP, BAs, BeTe, CdSe, the polar faces of CdS, compound contacts on any of these but Si and Ge, hole barriers, interface energies and the effect of changing the face are unchecked.", "properties": {"electron barrier": {"bar": "missed, with an error in a change of 0.42 eV, against a bar of 0.40 and 1.50 for predicting no change, once two partly finished cases are counted", "least_change_taken_as_resolved": "0.45 eV"}}, "failed": {"a barrier's change between two contacts on one III–V crystal": "an error in a change of 0.22 eV, against a bar of 0.40 and 0.17 for predicting no change", "a barrier's change between two nitrides or other such compounds on Si or Ge": "an error in a change of 0.36 eV, against a bar of 0.40 and 0.26 for predicting no change"}}, "notes": ["with one cell, the barrier is that of the arrangement found, and another search could give a different one", "every interface is clean and at 0 K; the search lets the outer 3 to 4 Å of each crystal mix, which for a reactive metal can take up most or all of the contact, as that may be only 11 Å thick", "the search is short and can miss the lowest arrangement, and the barriers have no image lowering or band bending", "the k-mesh is shifted to leave out the zone's centre, so states at a band's very edge aren't sampled; a negative barrier means that the Fermi level lies in the band, and its size is rough", "VASP supplied the band edges' small steps from the k-mesh to the true extrema, and the spin–orbit shift"], "caution": "Some of these results are doubtful; see the notes after them.", "electron_barrier_eV": 0.65, "hole_barrier_eV": 1.3, "hse06_band_gap_eV": 1.95, "interface_energy_J_per_m2": 0.48, "values_are": "means over the cells", "cells_without_a_result": 0, "barrier_standard_error_eV": 0.14, "barrier_standard_error_is": "from the 0.14 eV by which such a contact's cells usually scatter", "chemical_potentials_against_the_elements_eV": {"B": -0.48, "P": -0.48, "Mg": 0.0}, "cells": [{"contact_face": "(10-10)", "contact_strains_percent": [0.7, -6.7], "area_angstrom2": 61.6, "formula": "B54Mg35P62", "electron_barrier_eV": 0.65, "hole_barrier_eV": 1.3, "interface_energy_J_per_m2": 0.48, "rough_electron_barriers_at_the_semiconductors_upper_and_lower_faces_from_the_field_in_its_middle_eV": [0.74, 0.56], "k_mesh": [4, 4, 1], "largest_force_eV_per_angstrom": 0.055, "relaxation_settled": true, "thickest_mixed_layer_angstrom": 1.3, "contact_atoms": 35, "contact_atoms_over_3.6_angstrom_from_the_semiconductors": 19, "structure_from_the_learned_potential": {"lattice_angstrom": [[6.409, 0.0, 0.0], [0.0, 9.614, 0.0], [3.773, -4.647, 36.368]], "species": ["Mg", "Mg", "Mg", "Mg", "Mg", "Mg", "Mg", "Mg", "Mg", "Mg", "Mg", "Mg", "P", "P", "P", "P", "P", "P", "B", "B", "B", "B", "B", "B", "P", "P", "P", "P", "P", "P", "B", "B", "B", "B", "B", "B", "P", "P", "P", "P", "P", "P", "B", "B", "B", "B", "B", "B", "P", "P", "P", "P", "P", "P", "B", "B", "B", "B", "B", "B", "P", "P", "P", "P", "P", "P", "B", "B", "B", "B", "B", "B", "P", "P", "P", "P", "P", "P", "B", "B", "B", "B", "B", "B", "P", "P", "P", "P", "P", "P", "B", "B", "B", "B", "B", "B", "P", "P", "P", "P", "P", "P", "B", "B", "B", "B", "B", "B", "P", "P", "P", "P", "P", "P", "B", "B", "B", "B", "B", "B", "P", "P", "P", "P", "P", "P", "P", "Mg", "Mg", "Mg", "Mg", "Mg", "P", "Mg", "Mg", "Mg", "Mg", "Mg", "Mg", "Mg", "Mg", "Mg", "Mg", "Mg", "Mg", "Mg", "Mg", "Mg", "Mg", "Mg", "Mg"], "cartesian_positions_angstrom": [[0.146, 7.164, -14.587], [3.348, 7.152, -14.516], [3.348, 2.454, -14.52], [0.145, 2.438, -14.595], [4.781, 9.613, -13.247], [1.577, 9.614, -13.251], [1.625, 4.804, -12.884], [4.841, 4.806, -12.869], [6.377, 7.57, -11.567], [3.173, 7.591, -11.529], [3.176, 2.022, -11.532], [6.379, 2.04, -11.568], [4.812, 9.611, -10.411], [1.609, 9.612, -10.41], [4.807, 3.672, -10.153], [1.601, 3.672, -10.157], [4.806, 5.94, -10.153], [1.6, 5.939, -10.155], [3.211, 9.614, -9.195], [6.414, 9.615, -9.198], [6.409, 6.306, -9.016], [3.204, 3.31, -9.017], [3.203, 6.306, -9.016], [6.41, 3.307, -9.018], [6.413, 8.009, -8.017], [6.413, 1.607, -8.016], [3.208, 8.007, -8.015], [3.208, 1.608, -8.017], [3.207, 4.807, -7.783], [6.411, 4.806, -7.786], [1.604, 8.007, -6.857], [4.812, 8.009, -6.858], [1.606, 1.609, -6.858], [4.811, 1.606, -6.857], [1.603, 4.808, -6.703], [4.81, 4.808, -6.702], [1.604, 3.179, -5.648], [1.604, 6.436, -5.647], [1.604, 0.001, -5.711], [4.808, 3.177, -5.648], [4.808, 6.438, -5.648], [4.809, 0.001, -5.709], [3.206, 0.0, -4.558], [3.206, 3.19, -4.522], [3.206, 6.425, -4.521], [6.412, 0.0, -4.557], [6.41, 3.191, -4.521], [6.41, 6.425, -4.522], [3.205, 1.602, -3.399], [3.205, 4.807, -3.399], [3.205, 8.012, -3.399], [6.409, 1.602, -3.399], [6.409, 4.807, -3.399], [6.409, 8.012, -3.399], [4.807, 8.012, -2.266], [4.807, 1.602, -2.266], [4.807, 4.807, -2.266], [1.602, 8.012, -2.266], [1.602, 1.602, -2.266], [1.602, 4.807, -2.266], [4.807, 9.614, -1.133], [4.807, 3.205, -1.133], [4.807, 6.409, -1.133], [1.602, 9.614, -1.133], [1.602, 3.205, -1.133], [1.602, 6.409, -1.133], [0.0, 6.409, 0.0], [0.0, 0.0, 0.0], [0.0, 3.205, 0.0], [3.205, 6.409, 0.0], [3.205, 0.0, 0.0], [3.205, 3.205, 0.0], [0.0, 8.012, 1.133], [0.0, 1.602, 1.133], [0.0, 4.807, 1.133], [3.205, 8.012, 1.133], [3.205, 1.602, 1.133], [3.205, 4.807, 1.133], [1.602, 4.807, 2.266], [1.602, 8.012, 2.266], [1.602, 1.602, 2.266], [4.807, 4.807, 2.266], [4.807, 8.012, 2.266], [4.807, 1.602, 2.266], [1.602, 6.409, 3.399], [1.602, 0.0, 3.399], [1.602, 3.205, 3.399], [4.807, 6.409, 3.399], [4.807, 0.0, 3.399], [4.807, 3.205, 3.399], [3.22, 3.199, 4.537], [3.221, 6.414, 4.537], [3.22, 0.001, 4.534], [-0.015, 3.201, 4.536], [-0.016, 6.411, 4.534], [-0.017, -0.002, 4.533], [3.231, 4.806, 5.666], [3.226, 8.017, 5.675], [3.227, 1.596, 5.678], [-0.024, 4.807, 5.667], [-0.029, 8.012, 5.67], [-0.026, 1.596, 5.671], [1.594, 8.018, 6.737], [1.606, 4.806, 6.73], [1.597, 1.594, 6.742], [4.806, 8.019, 6.881], [4.808, 4.811, 6.874], [4.808, 1.594, 6.884], [1.607, 6.414, 7.825], [1.613, 3.202, 7.827], [1.594, 9.608, 7.85], [4.794, 6.416, 8.051], [4.806, 3.204, 8.047], [4.797, 9.61, 8.076], [0.095, 6.425, 9.055], [0.106, 3.185, 9.066], [3.093, 6.418, 9.088], [3.088, -0.016, 9.093], [3.11, 3.202, 9.073], [0.095, -0.001, 9.108], [0.49, 4.809, 10.097], [2.752, 4.809, 10.181], [2.775, 1.593, 10.18], [2.739, 8.004, 10.254], [0.438, 7.999, 10.204], [0.474, 1.614, 10.219], [6.093, 4.819, 12.12], [5.72, 7.397, 12.471], [6.833, 2.374, 12.694], [3.63, 4.969, 12.55], [3.799, 1.287, 12.524], [2.542, 8.035, 12.974], [2.641, 3.085, 13.899], [5.9, 9.645, 14.353], [1.079, 5.132, 14.24], [4.357, 7.116, 15.34], [4.577, 2.59, 15.484], [1.16, 7.573, 15.762], [1.192, 2.353, 15.821], [6.06, 0.159, 17.332], [6.03, 4.948, 17.039], [2.94, 0.084, 17.112], [2.78, 4.984, 17.07], [7.586, 7.357, 18.801], [7.564, 2.571, 18.794], [4.381, 7.323, 18.597], [4.332, 2.563, 18.615], [5.651, 0.148, 20.32], [5.867, 4.961, 20.146], [2.464, 0.158, 20.298], [2.674, 4.959, 20.154]]}, "structure_relaxed_in_r2scan": {"lattice_angstrom": [[6.409, 0.0, 0.0], [0.0, 9.614, 0.0], [4.22, -4.631, 36.556]], "species": ["Mg", "Mg", "Mg", "Mg", "Mg", "Mg", "Mg", "Mg", "Mg", "Mg", "Mg", "Mg", "P", "P", "P", "P", "P", "P", "B", "B", "B", "B", "B", "B", "P", "P", "P", "P", "P", "P", "B", "B", "B", "B", "B", "B", "P", "P", "P", "P", "P", "P", "B", "B", "B", "B", "B", "B", "P", "P", "P", "P", "P", "P", "B", "B", "B", "B", "B", "B", "P", "P", "P", "P", "P", "P", "B", "B", "B", "B", "B", "B", "P", "P", "P", "P", "P", "P", "B", "B", "B", "B", "B", "B", "P", "P", "P", "P", "P", "P", "B", "B", "B", "B", "B", "B", "P", "P", "P", "P", "P", "P", "B", "B", "B", "B", "B", "B", "P", "P", "P", "P", "P", "P", "B", "B", "B", "B", "B", "B", "P", "P", "P", "P", "P", "P", "P", "Mg", "Mg", "Mg", "Mg", "Mg", "P", "Mg", "Mg", "Mg", "Mg", "Mg", "Mg", "Mg", "Mg", "Mg", "Mg", "Mg", "Mg", "Mg", "Mg", "Mg", "Mg", "Mg", "Mg"], "cartesian_positions_angstrom": [[0.035, 7.176, -14.715], [3.251, 7.173, -14.637], [3.26, 2.401, -14.642], [0.013, 2.418, -14.688], [4.82, 9.61, -13.303], [1.596, 9.596, -13.326], [1.61, 4.812, -13.034], [4.833, 4.788, -13.058], [6.397, 7.51, -11.713], [3.195, 7.559, -11.646], [3.209, 2.045, -11.64], [6.395, 2.082, -11.68], [4.818, 9.611, -10.405], [1.616, 9.616, -10.409], [4.812, 3.649, -10.145], [1.611, 3.649, -10.152], [4.813, 5.966, -10.147], [1.607, 5.963, -10.148], [3.215, 9.616, -9.201], [6.421, 9.612, -9.207], [6.415, 6.308, -9.02], [3.211, 3.307, -9.018], [3.21, 6.308, -9.02], [6.417, 3.306, -9.022], [6.418, 8.009, -8.018], [6.416, 1.604, -8.018], [3.211, 8.01, -8.015], [3.213, 1.606, -8.013], [3.21, 4.807, -7.794], [6.416, 4.806, -7.795], [1.608, 8.005, -6.855], [4.814, 8.005, -6.858], [1.608, 1.609, -6.856], [4.815, 1.608, -6.855], [1.608, 4.808, -6.705], [4.812, 4.808, -6.706], [1.606, 3.178, -5.65], [1.607, 6.436, -5.649], [1.606, 0.001, -5.711], [4.811, 3.178, -5.651], [4.811, 6.437, -5.65], [4.811, -0.001, -5.711], [3.208, 0.0, -4.558], [3.208, 3.19, -4.522], [3.208, 6.424, -4.522], [6.412, -0.0, -4.558], [6.412, 3.19, -4.522], [6.413, 6.424, -4.522], [3.205, 1.602, -3.399], [3.205, 4.807, -3.399], [3.205, 8.012, -3.399], [6.409, 1.602, -3.399], [6.409, 4.807, -3.399], [6.409, 8.012, -3.399], [4.807, 8.012, -2.266], [4.807, 1.602, -2.266], [4.807, 4.807, -2.266], [1.602, 8.012, -2.266], [1.602, 1.602, -2.266], [1.602, 4.807, -2.266], [4.807, 9.614, -1.133], [4.807, 3.205, -1.133], [4.807, 6.409, -1.133], [1.602, 9.614, -1.133], [1.602, 3.205, -1.133], [1.602, 6.409, -1.133], [0.0, 6.409, 0.0], [0.0, 0.0, 0.0], [0.0, 3.205, 0.0], [3.205, 6.409, 0.0], [3.205, 0.0, 0.0], [3.205, 3.205, 0.0], [0.0, 8.012, 1.133], [0.0, 1.602, 1.133], [0.0, 4.807, 1.133], [3.205, 8.012, 1.133], [3.205, 1.602, 1.133], [3.205, 4.807, 1.133], [1.602, 4.807, 2.266], [1.602, 8.012, 2.266], [1.602, 1.602, 2.266], [4.807, 4.807, 2.266], [4.807, 8.012, 2.266], [4.807, 1.602, 2.266], [1.602, 6.409, 3.399], [1.602, 0.0, 3.399], [1.602, 3.205, 3.399], [4.807, 6.409, 3.399], [4.807, 0.0, 3.399], [4.807, 3.205, 3.399], [3.219, 3.202, 4.535], [3.22, 6.411, 4.536], [3.22, 0.0, 4.534], [-0.016, 3.202, 4.537], [-0.017, 6.41, 4.533], [-0.018, -0.001, 4.533], [3.226, 4.806, 5.666], [3.222, 8.015, 5.672], [3.225, 1.598, 5.672], [-0.023, 4.81, 5.666], [-0.03, 8.012, 5.667], [-0.024, 1.597, 5.673], [1.59, 8.016, 6.737], [1.603, 4.809, 6.733], [1.599, 1.593, 6.744], [4.803, 8.015, 6.875], [4.806, 4.809, 6.868], [4.803, 1.596, 6.877], [1.604, 6.417, 7.83], [1.609, 3.204, 7.824], [1.591, 9.604, 7.853], [4.792, 6.413, 8.041], [4.808, 3.205, 8.035], [4.804, 9.61, 8.058], [0.089, 6.428, 9.052], [0.104, 3.183, 9.061], [3.093, 6.422, 9.088], [3.096, -0.015, 9.081], [3.11, 3.207, 9.064], [0.091, -0.002, 9.116], [0.476, 4.808, 10.09], [2.754, 4.812, 10.172], [2.786, 1.599, 10.153], [2.746, 8.012, 10.244], [0.424, 7.991, 10.206], [0.469, 1.618, 10.216], [6.075, 4.783, 12.101], [5.977, 7.351, 12.606], [6.726, 2.312, 12.756], [3.61, 4.998, 12.585], [3.696, 1.32, 12.524], [2.8, 8.06, 12.998], [2.542, 3.068, 13.87], [5.491, 9.66, 14.451], [1.013, 5.074, 14.302], [4.335, 6.954, 15.404], [4.533, 2.805, 15.447], [1.109, 7.633, 15.672], [1.13, 2.336, 15.827], [6.08, 0.146, 17.371], [6.013, 4.986, 17.082], [2.98, 0.05, 17.01], [2.739, 5.004, 17.164], [7.603, 7.347, 18.757], [7.564, 2.582, 18.82], [4.404, 7.315, 18.619], [4.348, 2.584, 18.639], [5.864, 0.179, 20.365], [5.905, 4.936, 20.191], [2.692, 0.146, 20.284], [2.717, 4.956, 20.238]]}}], "notes_on_the_results": {"notes": ["in cell 1 the two interfaces together are rich in the semiconductor's anions, as the search could choose among a face's endings and add atoms; a real contact with fewer to draw on could have another barrier", "the chemical potentials given are in the middle of the range that the two crystals allow; the search could add or remove atoms at those, as if from a reservoir, and the interface energy includes what that gained; had the two crystals been their only source, with pure elements left over, the same cells would give about 1.0 J/m², or less if those elements reacted in turn"]}, "run_times": ["structure search with the learned potential PET-MAD (151 atoms): 820 s on 16 vCPUs (AMD EPYC).", "r²SCAN relaxation in our DFT code (151 atoms): 172 s on 16 vCPUs (Intel Xeon).", "r²SCAN single point in our DFT code (151 atoms): 287 s on 16 vCPUs (Intel Xeon)."]}